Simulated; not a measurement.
{"formula": "La2AgAu4Zn3", "space_group": "P-4m2", "property": "optical response and colour of a metal", "method": {"name": "r²SCAN", "program": "dft", "known_error": "In our tests on 21 metals, its reflectance near 633 nm missed the measured one by 4 percentage points in the median, but by 19 to 28 in copper, TiN and AuAl₂, and in an earlier test by 38 in VN."}, "notes": ["The spectrum is that of independent particles, without local fields or spin–orbit coupling. The free electrons' damping isn't calculated, but taken as 0.1 eV. The transitions between bands are smeared by 0.1 eV, and their lifetimes, which would smooth peaks and dips, are left out.", "A reflectance is a flat surface's at normal incidence, and the colour is that of its mirror reflection in daylight. They and ε are means over polarisations. The film is free-standing and has that mean ε, and the sunlight is AM1.5G. The sphere is far smaller than the wavelength, and a value for a range is a mean over photon energy.", "r²SCAN puts the filled d bands of Au too high, so any transitions from them begin too low, in a true metal by some tenths of an eV. r²SCAN misplaces the f levels of La, so the transitions from or to them are unreliable.", "The lowest plasmon is taken as the first energy at which ε₁ rises through zero with an ε₂ under 2, or under 5 if that zero is sharp. The strongest peak of energy loss can lie far higher. Over 8 eV ε₁ often grazes zero, so the plasmon can be many eV wide, and another zero could have counted. Its energy hasn't been tested against measurement."], "values": {"unscreened_plasma_energy_of_free_electrons_eV": 4.73, "least_unscreened_plasma_energy_over_polarisations_eV": 4.0, "polarisation_of_plasmon_and_onset": "across c", "lowest_plasmon_eV": 10.44, "interband_onset_eV": null, "reflectance_percent": {"450 nm": 50, "550 nm": 64, "633 nm": 69, "650 nm": 68}, "permittivity_at_633_nm": {"ε1": -11, "ε2": 12}, "interband_ε2": {"0.5 eV": 101, "0.75 eV": 63, "1 eV": 40, "1.25 eV": 25, "1.5 eV": 16, "2 eV": 11, "3 eV": 7.5, "5 eV": 6.8}, "plasmonic_quality_−ε1/ε2_at_633_nm": 0.91, "colour_CIELAB": {"L*": 84, "a*": 1, "b*": 13, "C*": 13}, "sunlight_absorbed_by_an_opaque_piece_percent": 30, "daylight_through_a_10_nm_film_percent": 40, "width_of_hyperbolic_range_eV": 0.0, "absorption_of_a_small_sphere_in_water_um2_per_um3": {"400 to 700 nm": 29, "700 to 1350 nm": 3.9}, "mean_interband_ε2_from_800_to_2500_nm": 45}, "structure": {"cell": {"a": 4.341, "c": 11.199}, "sites": [["La", "2g", 0, 0.5, 0.2541], ["Ag", "1a", 0, 0, 0], ["Au", "1c", 0.5, 0.5, 0.5], ["Au", "1d", 0, 0, 0.5], ["Au", "2g", 0, 0.5, 0.8518], ["Zn", "1b", 0.5, 0.5, 0], ["Zn", "2g", 0, 0.5, 0.6256]], "relaxed_in": "r²SCAN", "starting_structure": "a calculated one from the Alexandria database"}, "ground_state": {"method": "r²SCAN", "program": "dft", "energy_above_hull_meV_per_atom": 45, "magnetic_order": "none"}, "notes_on_the_results": {"notes": ["The free electrons' plasma energy is 4.73 eV (5.1 across c and 4.0 along c). The plasmon is given for light polarised across c, where the crystal conducts best. With the transitions between bands, the lowest plasmon lies at 10.44 eV, where that polarisation's ε₁ rises through zero and ε₂, with the free electrons' part, is 1.5.", "Up to 8 eV, the mean ε₂ of the transitions between bands has a local peak of 7.5 at 4.4 eV. For light polarised across c, the ε₂ of the transitions between bands is already over 1 at 0.3 eV, the lowest energy that is looked at, so no onset is given. A clear window, in which it stays under 1 just above the plasmon, is looked for only where the plasmon lies under 5 eV.", "At 633 nm, depending on the polarisation, it reflects 68% across c and 72% along c, a contrast of 4 points.", "Between 0.5 and 5 eV, a small sphere of it in water absorbs with its most prominent peak at 3.32 eV, where its cross-section for each volume is 58 μm² per μm³ and ε is −3.1 + 5.2i for the polarisation that absorbs most. By 5 eV that cross-section has risen further, to 71. The sphere's plasmon needs ε₁ near −3.5 and a small ε₂.", "From 3.10 eV to 4.79 eV, ε₁ is negative for one polarisation and positive for another. But to count as hyperbolic it has to be larger in size than ε₂ in both, and no such range is 0.05 eV wide. Within that stretch it comes nearest at 3.42 eV, where ε is −1.8 + 5.1i across c and 1.8 + 5.0i along c."]}, "run_times": {"this_property": ["r²SCAN single point with independent-particle optics (10 atoms, 294 k-points, 147-point k-mesh for the optics, 167 bands, k·p interpolation between the k-points): 1.7 min on 4 vCPUs (AMD EPYC)."]}}